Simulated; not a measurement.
{"formula": "Ca4BiSbN", "space_group": "I4mm", "property": "Mössbauer parameters", "of": {"nucleus": "121Sb"}, "method": {"name": "r²SCAN+rVV10", "program": "dft", "known_error": "In our tests its isomer shifts missed 16 measured ones by 0.5 mm/s on average, and its quadrupole couplings missed 83 measured ones of various elements, three of them Sb's, by 10% in the median."}, "notes": ["The parameters are for atoms at rest. Velocities are for the γ ray of 37.13 keV. The coupling is eQVzz, for the ground level's tabulated quadrupole moment Q of −543 mb (Stone, IAEA, INDC(NDS)-0833, 2021).", "The isomer shift is against InSb, from the density at the nucleus by a straight line that is fitted to the measured shifts of 16 sites. In our tests that line put InSb itself at +0.47 mm/s, and not at zero. How well it ranks similar crystals hasn't been tested.", "Spin–orbit coupling is left out, which can move the gradients at and beside Bi and Sb. In our tests it moved some heavy elements' by next to nothing, and Bi's in Bi₂Se₃ by over half."], "structure": {"cell": {"a": 4.78, "c": 16.049}, "sites": [["Ca", "2a", 0, 0, 0], ["Ca", "2a", 0, 0, 0.3137], ["Ca", "4b", 0, 0.5, 0.1546], ["Bi", "2a", 0, 0, 0.7987], ["Sb", "2a", 0, 0, 0.5151], ["N", "2a", 0, 0, 0.157]], "relaxed_in": "r²SCAN+rVV10", "starting_structure": "a calculated one from the Open Quantum Materials Database"}, "values": {"sites": {"Sb": {"isomer_shift_mm_per_s": 1.24, "quadrupole_coupling_mm_per_s": null}}}, "ground_state": {"method": "r²SCAN+rVV10", "program": "dft", "energy_above_hull_meV_per_atom": 64, "magnetic_order": "none"}, "notes_on_the_results": {"notes": ["At Sb the calculation gives a quadrupole coupling eQVzz of −0.10 mm/s, from Vzz = +0.23 along c (towards a neighbouring Ca) and η = 0 (a coarser mesh of k-points changes it by 0.12 mm/s), with Vzz in 10²¹ V/m². The mesh changes the quadrupole coupling by more than its size, so it isn't given as a value.", "By Löwdin's projections, Sb's valence shell holds 1.58 s and 4.15 p electrons, of which the p orbital along the axis of Vzz holds 1.37 electrons, and the two across it 1.39 each on average. These counts move charge from anions to cations, so they compare only between sites with like neighbours, and to about 0.03 electron. In our tests an imbalance of under 0.2 electron followed the gradient poorly. In a few test crystals an s electron was worth about −19 mm/s of shift, and a p electron +1."]}, "run_times": {"this_property": ["r²SCAN+rVV10 single point with electric field gradients, 2 runs (7 atoms): 14 s (1,125 k-points) and 17 s (2,304 k-points) on 16 vCPUs (AMD EPYC).", "r²SCAN+rVV10 single point (7 atoms, 512 k-points): 32 s on 4 vCPUs (AMD EPYC).", "Together these used 10 vCPU-minutes."]}}